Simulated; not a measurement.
{"fragment": "CH2CH(O)CH2NC", "formula": "C4H5NO", "face": "δ-Ni₂Si(100)", "about": "Part of a network of reactions for the thermal atomic layer deposition of Ni2Si on itself. The slab was cut from the crystal at rev-vdW-DF2's lattice (a = 5.016, b = 3.715, c = 7.040 Å), and is 6.9 Å thick, with its lowest 44% of atoms held and Ni outermost. In rev-vdW-DF2 it had the lowest surface energy, by only 1 to 3%, of 57 endings of 9 low-index faces that aren't polar, each in its smallest cell, at chemical potentials midway between those of the film's equilibria with its two neighbouring solids. In rev-vdW-DF2's tests of this slab with Cl, CO and an adatom, a finer k-mesh than the energies' moved an energy of adsorption by up to 0.007 eV (0.5%), a wider cell (where the site was the same) by 0.009 eV (0.7%), and more held layers by 0.07 eV (5.0%), where the percentages are of those energies' mean size. The film is taken to be this form of the crystal, though it may grow in another, or be amorphous.", "method": "Plane-wave PAW DFT. rev-vdW-DF2 made the structures and vibrations, from starts that learned potentials proposed, and r²SCAN+rVV10, optB88-vdW and RPBE are single points on those structures. optB88-vdW is close kin to rev-vdW-DF2, so their agreement shows little, and RPBE has no dispersion, so it binds large fragments too weakly. A star marks what is adsorbed. Each fragment is alone in its cell on a clean face, where a film that grows is crowded and rough. Energies are electronic, with no zero-point energy unless they say so. The slab is Ni48Si24, with its lowest 32 atoms held, in a cell of 1.05 nm² by 25 Å, with a dipole correction. Its k-mesh is 2×2 shifted for structures and 3×3 for energies, which are extrapolated from a Gaussian smearing of 0.2 eV. Each energy had a search for lower electronic states. rev-vdW-DF2's also tested for a magnet, and the other methods have spin only where it found one. Free molecules and solids were relaxed in rev-vdW-DF2 too, in cells and meshes of their own, and each method has one cutoff for them and the slab. Atoms count as bonded within 1.22 times the sum of their covalent radii plus 0.1 Å, and hollows of different stacking aren't told apart. Wavenumbers are with the slab held still, so by the reduced mass the stretch of a bond to one of its atoms is too low, by up to about half where that atom is much the lighter.", "search": "The learned potential PET-MAD relaxed 112 starts, which were made by docking it at random sites. It then tried 96 changes to the lowest. Another learned potential relaxed 144 more starts. DFT relaxed 5 of the proposed structures.", "known_errors": ["Against 9 binding energies of H, O and small molecules on Ru, Rh and Ir, derived from measurements, the mean absolute error was 0.33 eV (29% of the mean size) in rev-vdW-DF2, 0.49 (43%) in r²SCAN+rVV10, 0.33 (29%) in optB88-vdW and 0.29 (25%) in RPBE. In rev-vdW-DF2, all of them were too strong. RPBE's error is mostly that of NH₃ and two alkanes, which it binds too weakly or not at all. In rev-vdW-DF2, 7 differences between them of over 0.2 eV (0.61 on average) were 25% off, and 100% had the right sign. So rev-vdW-DF2 missed our pass mark (0.2 eV and 25%, with differences under 50% off and 85% right in sign). Trends between faces are barely tested. No measured case had a halogen, a precursor or a large ligand, or was on Mo or a compound.", "A random 75 early fragments were searched again, about three times as hard and from another seed. In rev-vdW-DF2 that found a state over 0.1 eV lower (3% of a mean formation energy) in 6 of them, by at most 0.8 eV. The larger ones among them had had about 50 to 65 starts on PET-MAD, where later ones have 112."], "first_starts_that_became_something_else_on_PET-MAD": {"CH2C(O)CH2NC* + H*": 13, "cyclo[CH(CH2NC)CH2O]*": 6, "cyclo[CCH2CH(O)CH2N]*": 2, "CNCH2CHO* + CH2*": 2, "others": 2}, "formation_energy_eV": {"reaction": "4 CH4(g) + NH3(g) + H2O(g) → CH2CH(O)CH2NC* + 8 H2(g)", "rev-vdW-DF2": 4.7, "r²SCAN+rVV10": 5.17, "optB88-vdW": 4.53, "RPBE": 6.53, "range": "2.00 eV, 38% of their mean size (0.64 eV without RPBE)", "signs": "agree"}, "in_rev-vdW-DF2": {"bonded": "C to 1 Ni (×2); O to 1 Si", "bonds_to_the_slab_Å": {"C1–Ni(s)": [1.81], "C8–Ni(s)": [1.97], "O11–Si(s)": [1.69]}, "own_bonds_Å": {"C1–N2": 1.18, "N2–C3": 1.43, "C3–C6": 1.54, "C6–C8": 1.53, "C6–O11": 1.44}, "bader_charge_e": -1.11, "bader_charges_e": {"C1": 0.75, "N2": -1.39, "C3": 0.42, "C6": 0.5, "C8": -0.19, "O11": -1.32}, "work_function_eV": {"clean": 4.95, "with_it": 4.32}, "d_band_centre_of_the_bonded_atoms_when_clean_eV": -1.34, "largest_move_of_a_slab_atom_Å": 0.21, "poses_and_their_eV_above_it_on_the_structures_mesh": [["C to 1 Ni (×2); O to 1 Si", 0.0], ["C to 1 Ni (×2); O to 1 Ni and 1 Si", 0.22], ["C to 1 Ni (×2); O to 1 Ni and 1 Si", 0.25], ["C to 2 Ni; N to 1 Ni; C to 1 Ni and 1 Si; H to 1 Ni; O to 1 Ni and 1 Si", 0.54]], "structure_Å": "C1 0.00 0.00 1.66; N2 0.06 -0.80 2.52; C3 0.33 -2.07 3.12; H4 -0.61 -2.62 3.22; H5 0.75 -1.90 4.12; C6 1.33 -2.89 2.28; H7 1.60 -3.76 2.92; C8 2.59 -2.10 1.90; H9 2.65 -1.15 2.46; H10 3.49 -2.68 2.12; O11 0.63 -3.44 1.15; Ni(s) -0.04 0.89 0.08; Ni(s) 2.75 -1.56 0.02; Si(s) 1.12 -3.17 -0.44"}, "run_times": ["a search for a fragment's poses with the learned potential PET-MAD (83 atoms): 1,029 s on 16 vCPUs (Intel Xeon).", "relaxations with a learned potential, and not DFT (83 atoms): 27 s on one shared H100.", "rev-vdW-DF2 relaxation of a slab, 6 runs (72 to 83 atoms): 23 to 312 s each on 16 vCPUs (AMD EPYC, Intel Xeon).", "rev-vdW-DF2 single point on a slab, with a search for lower electronic states, 3 runs (72 to 83 atoms): 17 to 584 s each on 16 vCPUs (AMD EPYC, Intel Xeon).", "r²SCAN+rVV10 single point on a slab, with a search for lower electronic states, 2 runs (72 to 83 atoms): 100 to 189 s each on 16 vCPUs (AMD EPYC).", "optB88-vdW single point on a slab, with a search for lower electronic states, 2 runs (72 to 83 atoms): 37 to 104 s each on 16 vCPUs (AMD EPYC, Intel Xeon).", "RPBE single point on a slab, with a search for lower electronic states, 2 runs (72 to 83 atoms): 30 to 34 s each on 16 vCPUs (AMD EPYC).", "rev-vdW-DF2 force constants of an adsorbate by finite differences in the DFT code, 2 runs (83 atoms): 394 to 1,040 s each on 16 vCPUs (AMD EPYC, Intel Xeon)."]}